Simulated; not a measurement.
{"material": "amorphous Si₀.₉Ba₀.₁O₁.₉ on InAlAs₂", "family": "amorphous insulators on silicon, germanium and other cubic channels", "design": {"channel": "InAlAs2", "host": "Si", "guest": "Ba", "share": 0.1, "nitrogen": 0}, "what": "one cell of amorphous Si₀.₉Ba₀.₁O₁.₉", "formula": "Ba4O74Si35", "method": "Quenched from the melt with the learned potential PET-MAD, which also gave the vibrations, and relaxed with its cell in r²SCAN (our DFT code). The gap with vibrations is from one snapshot, so its difference from the gap at rest is noisy. A gap is at Γ. It passes over one filled level for every 20 anions, and up to as many empty ones that are spread over fewer than ten atoms. The optical permittivity is from r²SCAN in VASP.", "check_against_measurements": {"summary": "This method failed its check, against internal photoemission from one group on 12 channels and photoemission from seven groups on silicon. Between channels, a change in the insulator's conduction edge over the channel's valence edge was 0.68 eV off (root mean square), where 0.5 was allowed and predicting no change gives 0.70. A change of insulator was 0.69 eV off for electrons, against 0.64, and 0.87 for holes, against 0.92. Without silica, both were about twice as far off as predicting no change. Against internal photoemission, the conduction edges of insulators other than silica lay 0.5 eV too low on silicon, on average, and 0.5 eV too high on germanium. Barriers for holes were 0.7 eV too high on average, and Al₂O₃'s and HfO₂'s on silicon 0.9 to 2.3 eV too high. Nine of the alloy channels weren't compared, SiGe among them. The channel's gap, which the barrier for electrons subtracts, is unchecked, as are the density, the permittivity and the bonds.", "properties": {}}, "caveats": ["By our own rule, a cell is partly crystallised if its cations' strongest Bragg peak is over half a perfect crystal's. Glassy ones have 0.15 to 0.4 of it, and some lie between.", "The hybrid's gaps of these glasses can miss those of real films by about 2 eV either way. Silica's is 9.9 eV against a measured 8.9 (Afanas'ev and Stesmans, 2000)."], "quench_ps": 13.8, "partly_crystallised": false, "density_g_cm3": 2.514, "optical_permittivity_zz": 2.192, "gap_ev": {"r2scan": 4.566, "hse06": 5.546, "dielectric_dependent_pbe0": 8.275, "dielectric_dependent_pbe0_with_vibrations": 8.024}, "cations": {"Ba": {"anions_around": 5.25, "median_bond_angstrom": 2.696}, "Si": {"anions_around": 4.0, "median_bond_angstrom": 1.621}}, "largest_force_left_ev_angstrom": 0.049, "structure_from_learned_potential": {"lattice_angstrom": [[12.167, 0.0, 0.0], [0.0, 12.167, 0.0], [0.0, 0.0, 12.167]], "sites_fractional": [["O", 0.2427, 0.7165, 0.1002], ["O", 0.6728, 0.2661, 0.1826], ["O", 0.9614, 0.4594, 0.3232], ["Si", 0.8332, 0.9846, 0.7718], ["Si", 0.2879, 0.77, 0.4778], ["O", 0.9543, 0.7717, 0.5706], ["O", 0.2399, 0.3759, 0.8738], ["Si", 0.2226, 0.8585, 0.7204], ["Si", 0.3681, 0.687, 0.8088], ["O", 0.1343, 0.2364, 0.0134], ["Si", 0.3144, 0.1508, 0.5214], ["O", 0.1745, 0.0285, 0.9908], ["O", 0.0911, 0.871, 0.7113], ["Si", 0.7965, 0.2324, 0.154], ["Si", 0.4573, 0.9444, 0.4986], ["Si", 0.8027, 0.3306, 0.5975], ["Si", 0.9361, 0.3713, 0.8161], ["O", 0.5046, 0.599, 0.334], ["Si", 0.7212, 0.6492, 0.7283], ["O", 0.687, 0.3933, 0.5952], ["O", 0.0512, 0.3088, 0.8168], ["O", 0.6267, 0.5566, 0.7151], ["Si", 0.4002, 0.3615, 0.1584], ["Si", 0.4349, 0.2059, 0.961], ["O", 0.6505, 0.6189, 0.174], ["O", 0.7919, 0.1663, 0.037], ["O", 0.3324, 0.1758, 0.3896], ["Ba", 0.7102, 0.7356, 0.3507], ["O", 0.338, 0.5577, 0.7983], ["O", 0.3537, 0.649, 0.4934], ["O", 0.755, 0.6684, 0.8563], ["O", 0.3166, 0.5338, 0.0072], ["O", 0.8813, 0.3713, 0.6969], ["O", 0.3694, 0.0879, 0.9512], ["O", 0.1868, 0.7458, 0.4038], ["Si", 0.5646, 0.1914, 0.1608], ["Si", 0.9494, 0.6431, 0.6076], ["O", 0.8732, 0.0874, 0.8503], ["O", 0.21, 0.1656, 0.8257], ["O", 0.5058, 0.451, 0.1586], ["O", 0.9418, 0.4977, 0.8587], ["O", 0.3804, 0.039, 0.5471], ["Si", 0.256, 0.0557, 0.8871], ["O", 0.0205, 0.1178, 0.3793], ["O", 0.0436, 0.0886, 0.1552], ["O", 0.1406, 0.569, 0.8883], ["O", 0.2548, 0.753, 0.793], ["O", 0.3989, 0.0078, 0.2575], ["Si", 0.3438, 0.6604, 0.047], ["Si", 0.2984, 0.0873, 0.2916], ["O", 0.695, 0.2016, 0.8306], ["O", 0.827, 0.6205, 0.6563], ["O", 0.5129, 0.5018, 0.5277], ["O", 0.4607, 0.2517, 0.2153], ["O", 0.8605, 0.1579, 0.243], ["O", 0.2033, 0.0125, 0.3517], ["O", 0.9702, 0.5574, 0.5101], ["Ba", 0.8158, 0.5405, 0.059], ["Si", 0.9935, 0.1596, 0.257], ["O", 0.7134, 0.0201, 0.7229], ["Ba", 0.5928, 0.8077, 0.0437], ["O", 0.5586, 0.7062, 0.517], ["O", 0.8272, 0.875, 0.8467], ["Si", 0.1157, 0.0515, 0.4447], ["O", 0.7724, 0.2022, 0.6217], ["O", 0.5495, 0.9874, 0.4119], ["O", 0.6695, 0.7655, 0.6881], ["O", 0.4988, 0.3812, 0.6978], ["O", 0.5596, 0.1715, 0.664], ["O", 0.9094, 0.9637, 0.6663], ["O", 0.86, 0.3503, 0.153], ["Si", 0.8427, 0.7602, 0.9123], ["Si", 0.1584, 0.2721, 0.8862], ["Si", 0.4607, 0.2547, 0.7021], ["Si", 0.9787, 0.3955, 0.2068], ["O", 0.7815, 0.5571, 0.4022], ["O", 0.1822, 0.128, 0.5338], ["Si", 0.529, 0.5746, 0.201], ["Si", 0.0048, 0.8889, 0.6119], ["O", 0.2678, 0.8322, 0.5987], ["Si", 0.4763, 0.611, 0.4636], ["O", 0.8643, 0.3632, 0.4855], ["Si", 0.1522, 0.1224, 0.0852], ["O", 0.547, 0.1742, 0.0277], ["O", 0.2487, 0.1372, 0.1774], ["O", 0.2692, 0.9632, 0.7919], ["Si", 0.6825, 0.1491, 0.7067], ["Si", 0.581, 0.4602, 0.6332], ["O", 0.0426, 0.2827, 0.2385], ["Si", 0.804, 0.1881, 0.9072], ["O", 0.9643, 0.7056, 0.8947], ["O", 0.4481, 0.6575, 0.1323], ["O", 0.2998, 0.4147, 0.2178], ["O", 0.4088, 0.7147, 0.9349], ["O", 0.5954, 0.0742, 0.2143], ["O", 0.0183, 0.4871, 0.1244], ["O", 0.3887, 0.8503, 0.4341], ["Si", 0.5281, 0.9783, 0.2786], ["O", 0.36, 0.2365, 0.6144], ["O", 0.521, 0.8973, 0.6062], ["O", 0.4606, 0.7227, 0.7209], ["Si", 0.0253, 0.6019, 0.8367], ["Si", 0.2576, 0.5046, 0.8924], ["Ba", 0.1799, 0.5887, 0.2556], ["O", 0.8049, 0.7641, 0.0363], ["O", 0.0368, 0.622, 0.706], ["O", 0.0566, 0.952, 0.5087], ["Si", 0.8858, 0.4858, 0.4298], ["O", 0.3833, 0.3073, 0.0313], ["O", 0.4429, 0.2372, 0.8319], ["O", 0.8594, 0.3097, 0.905], ["O", 0.5733, 0.8639, 0.2348], ["Si", 0.5484, 0.7726, 0.6347]]}, "structure_after_r2scan": {"lattice_angstrom": [[12.845, -0.005, -0.401], [-0.005, 12.094, -0.383], [-0.401, -0.383, 11.575]], "sites_fractional": [["O", 0.2524, 0.7425, 0.1142], ["O", 0.6847, 0.2531, 0.2086], ["O", 0.9844, 0.4463, 0.3401], ["Si", 0.8452, 0.9825, 0.763], ["Si", 0.2912, 0.7576, 0.4627], ["O", 0.9482, 0.7786, 0.5496], ["O", 0.2233, 0.3817, 0.8827], ["Si", 0.2226, 0.8517, 0.7116], ["Si", 0.3539, 0.6819, 0.813], ["O", 0.1333, 0.2321, 0.0081], ["Si", 0.3156, 0.1478, 0.5278], ["O", 0.1787, 0.0253, 0.9692], ["O", 0.098, 0.8646, 0.6981], ["Si", 0.7972, 0.233, 0.1606], ["Si", 0.4439, 0.9382, 0.5159], ["Si", 0.793, 0.3287, 0.5755], ["Si", 0.9361, 0.369, 0.8117], ["O", 0.5296, 0.5952, 0.3411], ["Si", 0.7141, 0.662, 0.732], ["O", 0.6852, 0.3963, 0.5756], ["O", 0.0457, 0.305, 0.8055], ["O", 0.638, 0.5557, 0.7171], ["Si", 0.4191, 0.3687, 0.1653], ["Si", 0.4429, 0.1995, 0.9665], ["O", 0.643, 0.6348, 0.1679], ["O", 0.7778, 0.1787, 0.0294], ["O", 0.3347, 0.1666, 0.3925], ["Ba", 0.702, 0.7376, 0.3753], ["O", 0.3155, 0.5539, 0.799], ["O", 0.3584, 0.6382, 0.4694], ["O", 0.7795, 0.6649, 0.8547], ["O", 0.2987, 0.549, 0.0187], ["O", 0.8726, 0.3632, 0.6869], ["O", 0.3668, 0.0915, 0.9457], ["O", 0.1898, 0.7353, 0.3854], ["Si", 0.5717, 0.1923, 0.1859], ["Si", 0.9193, 0.6643, 0.6081], ["O", 0.8769, 0.0873, 0.854], ["O", 0.2101, 0.1701, 0.8131], ["O", 0.5167, 0.4561, 0.1467], ["O", 0.9431, 0.4974, 0.8601], ["O", 0.3653, 0.0307, 0.5604], ["Si", 0.2574, 0.0606, 0.8731], ["O", 0.0353, 0.1141, 0.3659], ["O", 0.0479, 0.0776, 0.1331], ["O", 0.1293, 0.5793, 0.8834], ["O", 0.2508, 0.7554, 0.797], ["O", 0.3978, 0.9987, 0.2554], ["Si", 0.3416, 0.676, 0.0607], ["Si", 0.2978, 0.0728, 0.2886], ["O", 0.7115, 0.2065, 0.8089], ["O", 0.7927, 0.6718, 0.628], ["O", 0.5049, 0.4949, 0.5337], ["O", 0.4814, 0.2698, 0.2348], ["O", 0.8732, 0.1493, 0.2297], ["O", 0.2079, 0.0014, 0.3466], ["O", 0.9369, 0.5557, 0.5273], ["Ba", 0.8209, 0.5628, 0.0953], ["Si", 0.9998, 0.1513, 0.2392], ["O", 0.7321, 0.0152, 0.6982], ["Ba", 0.5912, 0.8092, 0.0458], ["O", 0.552, 0.7022, 0.5371], ["O", 0.8461, 0.8697, 0.8331], ["Si", 0.1244, 0.0483, 0.4377], ["O", 0.7609, 0.1989, 0.5872], ["O", 0.5326, 0.9871, 0.4398], ["O", 0.6383, 0.7703, 0.7386], ["O", 0.5279, 0.3701, 0.7063], ["O", 0.5672, 0.1571, 0.6505], ["O", 0.9252, 0.9705, 0.6617], ["O", 0.8569, 0.3524, 0.1672], ["Si", 0.8485, 0.7702, 0.9236], ["Si", 0.1518, 0.2724, 0.8793], ["Si", 0.4821, 0.2455, 0.7032], ["Si", 0.9804, 0.3893, 0.2086], ["O", 0.8066, 0.5575, 0.3402], ["O", 0.1893, 0.1324, 0.5337], ["Si", 0.534, 0.5816, 0.1982], ["Si", 0.0101, 0.8924, 0.5993], ["O", 0.2711, 0.8138, 0.5925], ["Si", 0.4783, 0.6038, 0.4651], ["O", 0.844, 0.3649, 0.4602], ["Si", 0.1519, 0.1159, 0.073], ["O", 0.5452, 0.1626, 0.0462], ["O", 0.2463, 0.1273, 0.174], ["O", 0.2728, 0.9653, 0.773], ["Si", 0.6911, 0.1422, 0.6811], ["Si", 0.5875, 0.4538, 0.6323], ["O", 0.043, 0.2745, 0.2219], ["Si", 0.8104, 0.1937, 0.9008], ["O", 0.9626, 0.7072, 0.9414], ["O", 0.4449, 0.6632, 0.148], ["O", 0.3294, 0.4277, 0.2287], ["O", 0.4023, 0.7152, 0.9445], ["O", 0.5854, 0.0798, 0.2511], ["O", 0.0129, 0.4792, 0.1254], ["O", 0.386, 0.8414, 0.4325], ["Si", 0.5207, 0.9783, 0.2974], ["O", 0.3742, 0.2374, 0.6203], ["O", 0.4986, 0.893, 0.6347], ["O", 0.4426, 0.7052, 0.7254], ["Si", 0.0101, 0.6109, 0.8542], ["Si", 0.2391, 0.5125, 0.8955], ["Ba", 0.1867, 0.5765, 0.2353], ["O", 0.795, 0.7916, 0.0413], ["O", 0.9901, 0.6556, 0.7262], ["O", 0.0623, 0.9538, 0.4986], ["Si", 0.8854, 0.4832, 0.4135], ["O", 0.3922, 0.3047, 0.0345], ["O", 0.4687, 0.2253, 0.8366], ["O", 0.8733, 0.3095, 0.9071], ["O", 0.5739, 0.8664, 0.2516], ["Si", 0.5291, 0.7691, 0.6603]]}, "run_times": ["r²SCAN and HSE06 on the channel's crystal in our DFT code (8 atoms): 322 s on 16 vCPUs (Intel Xeon).", "melt, quench and vibrations of the glass with PET-MAD, 6 runs (113 atoms): 2,093 to 2,197 s each on 4 vCPUs (AMD EPYC).", "r²SCAN relaxation of the glass in our DFT code, 6 runs (113 atoms): 228 to 357 s each on 16 vCPUs (AMD EPYC, Intel Xeon).", "levels of the glass in our DFT code, once with HSE06 and twice with dielectric-dependent PBE0, 6 runs (113 atoms): 229 to 503 s each on 16 vCPUs (AMD EPYC, Intel Xeon).", "melt and quench of the insulator on the channel with PET-MAD, 10 runs (254 atoms): 744 to 1,403 s each on 16 vCPUs (AMD EPYC, Intel Xeon).", "r²SCAN relaxation of the stack in our DFT code, 10 runs (254 atoms): 277 to 635 s each on 16 vCPUs (AMD EPYC, Intel Xeon)."]}